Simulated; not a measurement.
{"material": "amorphous SiO₂/largely crystalline HfO₂ with an oxide layer of Tb, at 10.9×10¹⁴ cations/cm²", "family": "thinner and thicker dipole layers between amorphous silica and largely crystalline hafnia", "design": {"dopant": "Tb", "codopant": null, "share": 50, "cations": 12}, "added_cations_1e14_per_cm2": {"Tb": 10.88}, "method": "Learned potentials made this structure. NEP89 quenched the two films, and PET-MAD relaxed them, and then, with every mass set to 25 u, melted the middle of the stack at 5000 K, held it at 3200 K for 4.5 ps, cooled it to 1400 K in 9 ps and then to 100 K, and relaxed it. r²SCAN in our DFT code at 500 eV (PAW, Γ point, dipole correction) then relaxed it for up to 12 steps, towards 0.12 eV/Å. Atoms tagged 0 stayed where the potentials put them, and those tagged 2 moved as one body. The undoped stacks' and crystalline oxides' values were calculated beforehand in our DFT code, with the same PAW files. A threshold shift is the vacuum step of a blank, which is the same stack with a layer of HfO₂, less this stack's. The learned potential is poor for open 4f shells, so it melted Y in place of Tb, and only the DFT relaxation tells the two apart. There Tb is trivalent, with its 4f electrons held in the core, so their levels are left out of the gap. The blank's layer has as many cations as this one. What HSE06 adds to the blank is taken from a blank with eight. No cell was tested for whether bonds still join the silica to the hafnia.", "check_against_measurements": "At this dose the method failed its check. With La, Al and Y, mean shifts from the blank were 0.37 V off, where predicting no shift gives 0.29, though the three came out in the measured order. From the stack with no layer, which wasn't the check's zero, they were 0.20 V off. The measured values were interpolated or scaled from other doses, and the other elements and quantities are unchecked at this one. No measured shift was compared for Tb.", "limits": "There is no silicon channel, gate metal or fixed charge, and the layer was put at the interface by hand. The potentials have no explicit long-range electrostatics. PET-MAD's energies favour large dipoles more than r²SCAN's do, so it probably exaggerates differences between layers. The slab's free faces can set its gap. The melt's height is fixed by an assumed volume for each oxide, which the added thickness mostly repeats.", "note": "This is one small glass. Its step scatters from glass to glass by 0.6 to 1.2 V, depending on the layer, so only the mean of many is a prediction. A state's shares are as our DFT code divides it among the atoms, and another division would give other shares.", "caution": "Some of these results are doubtful; see the notes after them.", "zero_of_the_shifts": "The blank only adds HfO₂ to HfO₂, which should shift nothing, yet its vacuum step lies 0.41 ± 0.05 V from that of the stack with no layer, for an unknown cause. So the zero of these shifts is unsure by about that much, and those from the blank were mostly more negative than the measured ones.", "threshold_shift_of_all_cells_V": {"mean": -0.633, "standard_error": 0.089, "cells": 128, "mean_from_the_stack_with_no_layer": -0.223}, "r2SCAN": {"vacuum_step_hafnia_less_silica_eV": 0.052, "slab_gap_eV": 3.702, "highest_filled_state_shares": {"O": 0.95, "Si": 0.0, "Hf": 0.05, "Tb": 0.01}, "lowest_empty_state_shares": {"O": 0.66, "Si": 0.25, "Hf": 0.01, "Tb": 0.08}, "threshold_shift_V": -1.12, "largest_force_left_eV_per_angstrom": 0.124, "dopants": {"Tb": {"effective_coordination_number": 5.58, "oxygen_bond_angstrom": 2.279, "share_of_its_oxygens_on_Si": 0.4, "share_of_its_oxygens_on_Hf": 0.55}}, "Si_O_Si_bridges": 40, "oxygens_on_one_Si": 15, "O_O_bonds": 0}, "structure_from_the_learned_potentials": {"cell_angstrom": [10.5, 10.5, 31.0], "elements": "O O Si O Si O Si O O O O Si O Si O O Si O O O O O O Si O O O O Si O O O Si Si Si O O Si O O Si O Si O O Si Si O O Si O Si Si O Si Si O O O O O O O O O O O Si O O Si Si Hf O O Hf O Hf Hf O O O O O O Hf O Hf O O O O O Hf Hf O Hf Hf O O Hf Hf O O Hf Hf Hf O O Hf O Hf O O O O O O Hf Hf O O O Hf O Hf O O O O O O O O O O O O Hf O O O Hf Hf O Tb O O Tb Tb Tb Tb Tb Tb Tb O O O O O O O O O O Tb O O Tb O O Tb Tb O", "tags": "111000110001001010101111110011110111101001001100010100001011100110110101222222112212222211212222122111211211212111222212121211211121111121121121111111111111111111111111111111", "positions_angstrom": [[9.688, 2.699, 15.187], [2.989, 5.502, 10.345], [1.602, 6.081, 11.072], [10.055, 2.446, 9.263], [4.059, 4.326, 6.313], [10.076, 6.903, 8.105], [7.666, 6.999, 15.167], [1.858, 2.313, 15.787], [9.13, 8.247, 6.226], [6.52, 6.773, 8.068], [8.006, 0.011, 6.158], [5.266, 9.698, 11.045], [5.602, 4.932, 6.247], [1.937, 6.441, 6.005], [1.178, 7.311, 10.052], [5.473, 0.71, 6.895], [8.593, 1.519, 14.875], [7.048, 4.171, 8.3], [4.393, 5.925, 13.734], [9.766, 10.467, 8.011], [9.09, 0.292, 10.441], [5.542, 8.288, 10.185], [4.411, 0.358, 10.316], [3.283, 1.468, 9.81], [7.385, 2.714, 10.764], [7.352, 1.701, 15.925], [3.003, 5.303, 5.467], [2.064, 6.485, 7.63], [0.784, 3.013, 14.824], [8.129, 1.647, 13.23], [3.642, 3.04, 9.95], [1.758, 6.741, 12.498], [3.913, 1.186, 6.739], [8.379, 9.504, 11.104], [7.422, 4.218, 9.935], [7.557, 5.458, 15.71], [8.994, 4.652, 9.82], [9.46, 9.825, 6.521], [6.553, 5.271, 10.763], [7.665, 1.368, 8.353], [1.809, 9.397, 6.262], [8.044, 8.197, 10.159], [6.841, 5.403, 7.244], [6.835, 9.361, 8.271], [6.82, 10.435, 11.383], [10.459, 3.964, 9.786], [6.793, 7.977, 9.127], [0.389, 10.054, 5.737], [3.007, 0.001, 6.03], [4.649, 1.885, 13.933], [3.948, 2.685, 6.021], [2.876, 4.308, 9.23], [1.074, 7.456, 8.466], [0.328, 6.162, 5.7], [9.141, 1.09, 9.027], [9.542, 6.713, 6.578], [4.662, 9.002, 12.35], [3.537, 4.511, 7.794], [4.865, 0.428, 14.681], [4.651, 3.163, 14.846], [1.295, 4.086, 8.846], [3.166, 1.264, 8.185], [1.465, 8.93, 7.825], [1.99, 1.316, 10.836], [6.53, 7.839, 16.04], [2.218, 7.992, 5.5], [9.048, 9.041, 12.42], [7.078, 1.726, 12.016], [8.254, 5.712, 6.465], [3.279, 1.428, 13.119], [6.946, 0.243, 7.401], [1.773, 1.361, 12.479], [9.864, 8.756, 25.096], [2.86, 2.259, 23.527], [8.109, 4.663, 25.522], [8.113, 0.848, 24.007], [9.859, 2.261, 23.524], [4.611, 0.848, 24.01], [4.594, 5.066, 20.228], [0.959, 3.585, 21.129], [2.861, 7.506, 23.51], [1.112, 9.9, 25.528], [8.32, 3.62, 21.228], [8.115, 9.905, 25.528], [9.863, 4.979, 23.708], [6.363, 8.757, 25.1], [6.361, 10.233, 23.718], [1.114, 6.094, 23.99], [0.591, 4.762, 11.105], [4.571, 8.853, 21.554], [4.609, 9.904, 25.533], [2.915, 6.412, 19.683], [9.867, 7.507, 23.508], [2.863, 3.512, 25.108], [6.362, 3.515, 25.104], [8.11, 2.219, 25.479], [2.871, 2.42, 21.33], [9.861, 3.513, 25.106], [9.864, 10.233, 23.712], [4.622, 1.174, 21.702], [6.585, 7.902, 18.146], [6.378, 2.502, 21.413], [4.614, 2.217, 25.484], [6.163, 6.517, 19.704], [8.01, 5.23, 19.861], [1.112, 0.848, 24.006], [9.88, 2.358, 21.437], [1.217, 6.332, 21.833], [1.112, 7.458, 25.466], [9.896, 7.578, 21.4], [1.113, 4.657, 25.524], [1.271, 5.081, 19.793], [4.821, 8.9, 17.715], [9.649, 8.828, 19.677], [6.362, 4.98, 23.702], [8.115, 7.464, 25.461], [6.358, 2.259, 23.523], [2.864, 4.977, 23.71], [2.819, 7.796, 21.343], [8.113, 6.097, 23.988], [7.985, 6.354, 21.762], [4.614, 4.661, 25.524], [6.664, 1.287, 19.767], [2.862, 8.755, 25.098], [0.862, 9.482, 17.68], [8.135, 10.292, 20.227], [1.108, 2.214, 25.481], [4.927, 1.216, 17.672], [0.788, 4.639, 15.021], [1.033, 8.818, 21.506], [6.364, 7.51, 23.509], [1.935, 8.35, 14.962], [4.611, 6.33, 21.83], [0.989, 4.129, 18.095], [9.702, 1.097, 19.878], [8.307, 6.778, 18.186], [4.616, 7.463, 25.461], [7.235, 7.081, 13.615], [6.304, 7.809, 21.472], [2.862, 10.231, 23.714], [8.145, 8.893, 21.706], [2.827, 9.0, 19.622], [4.613, 6.096, 23.989], [9.735, 8.363, 17.645], [3.054, 3.848, 19.756], [2.333, 6.176, 14.533], [2.749, 1.32, 19.582], [3.498, 6.301, 16.386], [10.325, 9.035, 14.096], [1.054, 10.294, 19.837], [2.604, 7.878, 17.637], [5.225, 5.151, 15.68], [4.574, 10.392, 19.666], [3.008, 2.777, 17.664], [3.218, 9.648, 13.863], [6.469, 9.093, 19.845], [8.418, 4.043, 18.283], [6.274, 3.95, 19.892], [4.881, 4.078, 17.607], [5.634, 2.004, 12.623], [9.184, 7.607, 15.553], [7.853, 9.507, 17.782], [1.322, 10.386, 12.988], [4.598, 3.663, 21.702], [8.061, 1.097, 21.909], [9.79, 5.068, 16.893], [0.552, 6.819, 17.6], [0.947, 2.545, 13.206], [5.681, 6.649, 12.24], [9.244, 0.068, 15.035], [9.93, 5.937, 20.072], [6.591, 2.756, 17.956], [6.066, 10.364, 16.407], [1.174, 1.15, 21.867]]}, "structure_after_r2SCAN": {"cell_angstrom": [10.5, 10.5, 31.0], "elements": "O O Si O Si O Si O O O O Si O Si O O Si O O O O O O Si O O O O Si O O O Si Si Si O O Si O O Si O Si O O Si Si O O Si O Si Si O Si Si O O O O O O O O O O O Si O O Si Si Hf O O Hf O Hf Hf O O O O O O Hf O Hf O O O O O Hf Hf O Hf Hf O O Hf Hf O O Hf Hf Hf O O Hf O Hf O O O O O O Hf Hf O O O Hf O Hf O O O O O O O O O O O O Hf O O O Hf Hf O Tb O O Tb Tb Tb Tb Tb Tb Tb O O O O O O O O O O Tb O O Tb O O Tb Tb O", "tags": "111000110001001010101111110011110111101001001100010100001011100110110101222222112212222211212222122111211211212111222212121211211121111121121121111111111111111111111111111111", "positions_angstrom": [[9.323, 2.435, 14.99], [3.053, 5.497, 10.262], [1.706, 6.134, 11.001], [10.055, 2.446, 9.263], [4.059, 4.326, 6.313], [10.076, 6.903, 8.105], [7.311, 6.507, 14.687], [1.427, 1.712, 15.354], [9.13, 8.247, 6.226], [6.52, 6.773, 8.068], [8.006, 0.011, 6.158], [5.146, 9.563, 10.944], [5.602, 4.932, 6.247], [1.937, 6.441, 6.005], [1.205, 7.354, 10.04], [5.473, 0.71, 6.895], [8.224, 1.253, 14.699], [7.048, 4.171, 8.3], [4.114, 5.304, 13.494], [9.766, 10.467, 8.011], [9.017, 0.262, 10.428], [5.444, 8.234, 10.01], [4.281, 0.263, 10.295], [3.15, 1.361, 9.8], [7.16, 2.618, 10.711], [6.892, 1.371, 15.607], [3.003, 5.303, 5.467], [2.064, 6.485, 7.63], [0.414, 2.574, 14.482], [7.883, 1.428, 13.067], [3.437, 2.955, 10.012], [2.121, 6.875, 12.339], [3.913, 1.186, 6.739], [8.28, 9.488, 11.106], [7.325, 4.124, 9.94], [7.371, 4.924, 15.076], [8.922, 4.538, 10.004], [9.46, 9.825, 6.521], [6.359, 5.155, 10.639], [7.665, 1.368, 8.353], [1.809, 9.397, 6.262], [8.024, 8.177, 10.146], [6.841, 5.403, 7.244], [6.835, 9.361, 8.271], [6.668, 10.347, 11.274], [10.427, 3.966, 9.858], [6.793, 7.977, 9.127], [0.389, 10.054, 5.737], [3.007, 0.001, 6.03], [4.263, 1.497, 13.748], [3.948, 2.685, 6.021], [2.836, 4.253, 9.208], [1.074, 7.456, 8.466], [0.328, 6.162, 5.7], [9.141, 1.09, 9.027], [9.542, 6.713, 6.578], [4.542, 8.749, 12.164], [3.537, 4.511, 7.794], [4.482, -0.02, 14.323], [4.165, 2.652, 14.819], [1.235, 4.135, 8.866], [3.166, 1.264, 8.185], [1.465, 8.93, 7.825], [1.752, 1.051, 10.597], [6.055, 7.051, 15.641], [2.218, 7.992, 5.5], [8.846, 9.001, 12.45], [6.8, 1.593, 11.914], [8.254, 5.712, 6.465], [2.944, 1.16, 12.832], [6.946, 0.243, 7.401], [1.448, 0.995, 12.227], [9.449, 8.104, 24.614], [2.445, 1.606, 23.045], [7.694, 4.01, 25.041], [7.697, 0.196, 23.526], [9.443, 1.608, 23.042], [4.196, 0.196, 23.529], [4.179, 4.431, 19.679], [0.538, 2.958, 20.667], [2.445, 6.854, 23.029], [0.697, 9.248, 25.046], [7.972, 3.021, 20.762], [7.7, 9.252, 25.047], [9.447, 4.327, 23.226], [5.947, 8.105, 24.618], [5.945, 9.581, 23.236], [0.698, 5.442, 23.509], [0.638, 4.867, 11.117], [4.14, 8.23, 21.08], [4.193, 9.252, 25.051], [2.489, 5.812, 19.209], [9.452, 6.854, 23.026], [2.447, 2.86, 24.627], [5.946, 2.863, 24.622], [7.694, 1.566, 24.998], [2.432, 1.814, 20.862], [9.445, 2.86, 24.624], [9.448, 9.581, 23.23], [4.21, 0.542, 21.243], [6.134, 7.308, 17.704], [5.938, 1.882, 20.982], [4.198, 1.564, 25.002], [5.746, 5.917, 19.223], [7.613, 4.647, 19.437], [0.697, 0.195, 23.524], [9.461, 1.734, 20.971], [0.804, 5.696, 21.35], [0.696, 6.806, 24.984], [9.487, 6.975, 20.941], [0.697, 4.004, 25.042], [0.865, 4.476, 19.351], [4.436, 8.399, 17.25], [9.228, 8.243, 19.245], [5.947, 4.328, 23.221], [7.699, 6.812, 24.98], [5.942, 1.607, 23.042], [2.448, 4.324, 23.228], [2.402, 7.162, 20.868], [7.697, 5.445, 23.507], [7.572, 5.732, 21.287], [4.198, 4.009, 25.043], [6.234, 0.682, 19.328], [2.446, 8.103, 24.617], [0.339, 8.958, 17.138], [7.706, 9.683, 19.804], [0.692, 1.561, 24.999], [4.489, 0.707, 17.252], [0.542, 4.179, 14.623], [0.62, 8.193, 21.033], [5.949, 6.857, 23.028], [1.71, 7.917, 14.833], [4.209, 5.695, 21.332], [0.578, 3.556, 17.637], [9.244, 0.499, 19.392], [7.868, 6.183, 17.714], [4.2, 6.811, 24.98], [6.852, 6.795, 13.179], [5.863, 7.176, 21.008], [2.446, 9.579, 23.233], [7.731, 8.266, 21.264], [2.393, 8.412, 19.154], [4.197, 5.443, 23.507], [9.275, 7.756, 17.258], [2.6, 3.242, 19.301], [2.081, 5.71, 14.286], [2.328, 0.735, 19.103], [3.206, 5.766, 16.076], [10.078, 8.836, 14.181], [0.62, 9.724, 19.372], [2.165, 7.39, 17.176], [4.986, 4.674, 15.419], [4.146, 9.798, 19.246], [2.647, 2.23, 17.206], [2.858, 9.125, 13.489], [6.055, 8.488, 19.407], [7.996, 3.476, 17.836], [5.926, 3.374, 19.556], [4.504, 3.667, 17.439], [5.355, 1.82, 12.542], [8.73, 7.26, 15.144], [7.4, 8.895, 17.31], [1.026, 10.008, 12.709], [4.155, 3.023, 21.193], [7.647, 0.475, 21.445], [9.364, 4.494, 16.442], [0.142, 6.276, 17.061], [0.485, 2.132, 12.853], [5.162, 6.355, 11.973], [8.895, -0.155, 14.979], [9.529, 5.375, 19.569], [6.179, 2.21, 17.63], [5.678, 9.874, 16.044], [0.755, 0.511, 21.375]]}, "notes_on_the_results": {"known_limit": "Where our DFT code holds a lanthanide's 4f shell in the core, it uses pslibrary's PAW files with an added f projector. That projector was set by agreement with VASP, so a repeat in VASP isn't wholly independent. "}, "run_times": ["melt and quench of 2 cells with the learned potential PET-MAD, 64 runs (174 atoms): 2,714 to 5,619 s each on 4 vCPUs (AMD EPYC, Intel Xeon).", "r²SCAN relaxation in our DFT code, 128 runs (174 atoms): 144 to 793 s each on 16 vCPUs (AMD EPYC, Intel Xeon).", "HSE06 single point in our DFT code, 4 runs (174 atoms): 538 to 1,112 s each on 16 vCPUs (AMD EPYC, Intel Xeon)."]}